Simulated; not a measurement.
{"formula": "Co2Te3O8", "space_group": "C2/c", "property": "band gap", "method": {"name": "HSE06, without phonons or spin–orbit coupling, but for the values that name the coupling", "program": "dft", "known_error": "In our tests on 44 magnetic insulators of 3d metals, HSE06 missed the measured gap, mostly an edge of absorption, by 0.7 eV on average, and was usually too wide."}, "notes": ["Whether the gap is direct is judged in the zone of the magnetic cell, which is twice as large as the crystal's primitive cell and folds its bands.", "Excitations within a partly filled d shell can absorb light far below this gap.", "That is with the moments along c, and is only an estimate, since a magnet's band edges may be other states in the two methods.", "The remaining notes are on the crystal's structure and ground state.", "r²SCAN+U can choose the wrong magnetic order, or give one to a crystal that really has none."], "values": {"band_gap_eV": 4.04, "gap_type": "direct", "least_direct_gap_eV": 4.04, "band_gap_with_spin_orbit_eV": 4.03, "sizes_of_the_largest_moments_within_atomic_spheres_μB": {"Co": 2.6}}, "structure": {"cell": {"a": 12.778, "b": 5.213, "c": 11.626, "beta": 98.92}, "sites": [["Co", "8f", 0.2288, 0.2006, 0.3514], ["Te", "4e", 0, 0.8488, 0.25], ["Te", "8f", 0.1359, 0.1945, 0.0552], ["O", "8f", 0.0793, 0.0737, 0.3559], ["O", "8f", 0.1138, 0.1198, 0.6393], ["O", "8f", 0.1976, 0.3694, 0.1909], ["O", "8f", 0.239, 0.4898, 0.9713]], "relaxed_in": "r²SCAN+U (U = 2.3 eV on Co)", "starting_structure": "a calculated one from the Materials Project"}, "ground_state": {"method": "r²SCAN+U", "program": "dft", "energy_above_hull_meV_per_atom": 0, "band_gap_eV": 3.23, "band_gap_with_spin_orbit_eV": 3.22, "magnetic_order": "antiferromagnetic"}, "notes_on_the_results": {"notes": ["The gap with spin–orbit coupling is HSE06's, less the 0.01 eV that the coupling takes from the gap in r²SCAN+U on this structure."]}, "run_times": {"this_property": ["HSE06 single point with band energies (52 atoms, 8 k-points, bands at 3 k-points, spin-polarised): 1.9 min on 32 vCPUs (AMD EPYC)."]}}